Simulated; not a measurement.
{"film": "amorphous MgAl₂O₄", "gas": "H₂O", "method": "Plane-wave PAW DFT in VASP 6.6.1, at Γ, in fixed periodic cells with one neutral molecule or atom of the gas. The learned potential PET-MAD-S 1.6, with D3, proposed the sites and paths, and chose the optimiser's steps. Any structure here was then relaxed on r²SCAN+rVV10's own forces, with a cutoff of 400 eV and VASP's standard PAW datasets for most non-metals. Those settings also gave the vibrations, and leave multiple bonds such as N₂'s about 1% too long. Energies are single points at those structures, with more accurate datasets and a cutoff of 600 eV, in r²SCAN+rVV10, rev-vdW-DF2, PBE0-D3(BJ) and r²SCAN. The last lacks long-range dispersion, and any of them may prefer another site or path than the first's. Spin is assumed to be absent. Energies have no zero-point or thermal term, unless they say so.", "cells": "The film is modelled by 6 periodic cells, with no surface, which were chosen from 8 for a low energy and a wide gap. First the learned potential PET-MAD-S 1.6 quenched them from the melt at a median of about 60 K/ps, with springs to keep hot anions from pairing. r²SCAN, in an earlier build of our DFT code, then aged each by keeping whichever of over 100 local disturbances lowered it, and r²SCAN+rVV10 relaxed it to zero stress. This case tried 5 of them, with their atoms relaxed again in VASP.", "check_against_measurements": "This case has no verdict of its own. r²SCAN+rVV10's medians, with zero-point energy, were compared with measurements by marks that were set beforehand. For He, Ne, H₂, O₂, Ar and N₂ in plain, melt-quenched amorphous SiO₂ they're 0.07 eV from silica glass's heats of solution on average, and five bind too strongly. That passes the mark of 0.1 eV, but is 64% of their mean size, so it shows little more than that they're small. SiO₂ of ordinary density that was built by bond switching does the same.", "known_errors": "These are in r²SCAN+rVV10, with percentages of the values' mean size. A case's cells scatter by 0.12 eV (33%) on average, as a standard deviation, so a median of five is itself rough. In cells of 22 films, nearly all of light elements, eight k-points, relaxing at the final settings, or single points in a second code (our DFT code) each moved the value by at most 0.006 eV (under 2%) on average, as did eight copies of the cell with one molecule, in the learned potential. A harder search from another seed found a site more than 0.05 eV lower in 1 of 30 cells, by 0.38 eV (57% of that one).", "film_alone": {"atoms_in_a_cell": {"Al": 30, "Mg": 15, "O": 60}, "density_g_per_cm3": 3.1, "median_gap_at_Γ_eV": {"r²SCAN+rVV10": 3.99, "rev-vdW-DF2": 3.42, "PBE0-D3(BJ)": 5.84, "r²SCAN": 4.06}}, "definitions": "A cell's energy of solution is that of moving one molecule or atom from the vacuum to the lowest site found in that cell, and is negative where it binds. The gas has to stay whole, with no new covalent bond, though it may bind to a metal's ion, and H₂O, NH₃, HF and H₂ to any cation. The potential relaxed it from dozens of starts in each cell, and r²SCAN+rVV10 from the lowest few of those. A real film also has rare sites that cells so small lack, which could hold the first of a gas more tightly. The gas's vibrations are harmonic, with the film held. One whose force constant is negative or under 0.05 eV/Å² is listed as soft, and is raised to that wherever it's used. The film's strain energy is that of its atoms as they stand, with the gas taken away, minus the relaxed film's. Two of the film's atoms count as bonded up to 0.33 Å beyond their covalent radii's sum, but not a metal to a metal, Si or Ge, nor two cations that only share an edge. A bond is listed as broken or made only if their distance also changes by more than 0.5 Å.", "cells_with_a_value": 5, "doubts": ["Some of these results are doubtful; see the notes after them."], "free_gas_in_r²SCAN+rVV10": {"bonds_Å": [0.964, 0.965], "wavenumbers_per_cm": [1610, 3790, 3910]}, "median_energy_of_solution_eV": {"r²SCAN+rVV10": -0.63, "rev-vdW-DF2": -0.32, "PBE0-D3(BJ)": -0.61, "r²SCAN": -0.39}, "methods_with_dispersion_agree": {"on_the_sign": true, "spread_eV": 0.31, "as_a_percent_of_r²SCAN+rVV10's": 49}, "r²SCAN+rVV10's_median_with_the_gas's_zero-point_energy_eV": -0.49, "by_cell": {"cell 1": {"energy_above_the_free_gas_eV": {"r²SCAN+rVV10": -0.63, "rev-vdW-DF2": -0.32, "PBE0-D3(BJ)": -0.62, "r²SCAN": -0.39}, "r²SCAN+rVV10": {"zero-point_energy_above_the_free_gas's_eV": 0.14, "gas's_wavenumbers_per_cm": [300, 400, 490, 760, 1050, 1180, 1650, 2780, 3000], "gas's_bonds_Å": [1.006, 1.012], "nearest_contacts_Å": "H···O 1.47, H···O 1.53, O···Al 1.91, H···Al 2.31, H···Al 2.40, H···O 2.41", "gas's_Bader_charge": -0.11, "from_its_centre_to_the_untouched_film's_nearest_atom_Å": 2.03, "film's_largest_move_Å": "O 0.59", "film's_strain_energy_eV": 0.74, "film's_bonds_changed": {"made": {"Mg–O": 1}}, "gas's_atoms_from_its_centre_Å": "O 0.03 -0.03 -0.06; H -0.53 -0.43 0.68; H 0.08 0.93 0.25", "film's_atoms_within_4_Å_of_that_centre": "Al 1.84 -0.62 -0.09; O 0.06 2.39 0.47; O -1.29 -0.83 1.94; O 2.36 1.12 -0.49; O 1.62 -0.90 -1.94; O 1.89 -0.64 1.80; O -2.47 -0.81 -0.70; O 1.17 -2.43 -0.04; Al -1.32 2.52 -0.67; Al -1.72 -0.32 -2.34; O -1.82 1.42 -1.94; Mg 1.69 1.16 -2.34; Al 0.62 -2.44 -1.91; Al 1.81 2.60 0.19; Mg 0.47 -1.66 2.70; Al -2.54 -1.77 1.07; O -1.08 -2.00 -2.52; O -2.78 2.06 0.40; Al -3.46 0.52 -0.11; O 0.26 2.76 -2.24; Al -1.60 0.23 3.34; O -2.00 -3.21 0.15; O -0.53 0.30 -3.76; Mg -0.57 3.19 2.12; O 3.72 -1.23 0.04"}}, "cell 2": {"energy_above_the_free_gas_eV": {"r²SCAN+rVV10": -0.7, "rev-vdW-DF2": -0.6, "PBE0-D3(BJ)": -0.61, "r²SCAN": -0.44}, "r²SCAN+rVV10": {"zero-point_energy_above_the_free_gas's_eV": 0.13, "gas's_wavenumbers_per_cm": [240, 260, 310, 630, 710, 950, 1620, 2980, 3660], "gas's_bonds_Å": [0.975, 1.007], "nearest_contacts_Å": "H···O 1.65, O···Al 2.21, O···Mg 2.29, H···O 2.49, O···O 2.51, H···Al 2.60", "gas's_Bader_charge": -0.06, "from_its_centre_to_the_untouched_film's_nearest_atom_Å": 2.18, "film's_largest_move_Å": "Mg 0.55", "film's_strain_energy_eV": 0.88, "film's_bonds_changed": {"made": {"Al–O": 1, "Mg–O": 1}}, "gas's_atoms_from_its_centre_Å": "O -0.06 0.01 0.03; H 0.42 0.68 -0.49; H 0.54 -0.80 0.09", "film's_atoms_within_4_Å_of_that_centre": "Al -0.67 0.48 2.09; Mg -2.27 -0.30 -0.50; O -2.01 -0.70 1.44; O 1.49 -2.13 0.27; O 0.91 1.47 2.04; O -2.09 1.65 -0.82; O 0.24 -0.97 2.90; O -1.85 -1.30 -2.13; O -0.39 0.87 -3.09; O -1.44 2.42 1.66; O 0.83 -1.82 -2.60; O 2.21 2.40 -0.71; Al 1.18 -2.90 -1.30; Mg 2.68 1.81 1.10; Al -0.49 -0.88 -3.29; Al 3.14 -1.53 0.36; Al -1.76 1.79 -2.52; Al -1.85 -2.44 1.84; Mg 1.21 -2.69 2.25; Al 0.23 3.23 2.04; Al -2.39 2.97 0.27; O 3.44 -1.01 -1.36; O 3.89 0.20 0.73; O -0.56 -3.61 1.63"}}, "cell 3": {"energy_above_the_free_gas_eV": {"r²SCAN+rVV10": -0.29, "rev-vdW-DF2": -0.07, "PBE0-D3(BJ)": -0.28, "r²SCAN": -0.05}, "r²SCAN+rVV10": {"zero-point_energy_above_the_free_gas's_eV": 0.14, "gas's_wavenumbers_per_cm": [280, 350, 470, 850, 890, 1070, 1610, 2560, 3440], "gas's_bonds_Å": [0.982, 1.028], "nearest_contacts_Å": "H···O 1.48, H···O 1.85, O···Mg 2.01, H···O 2.26, O···Al 2.39, H···O 2.44", "gas's_Bader_charge": -0.1, "from_its_centre_to_the_untouched_film's_nearest_atom_Å": 1.85, "film's_largest_move_Å": "O 0.58", "film's_strain_energy_eV": 0.9, "film's_bonds_changed": {"made": {"Al–O": 1}}, "gas's_atoms_from_its_centre_Å": "O 0.01 0.06 -0.02; H -0.60 -0.21 0.70; H 0.46 -0.79 -0.38", "film's_atoms_within_4_Å_of_that_centre": "Mg -0.60 0.92 -1.73; Al 1.39 1.88 0.67; O 1.44 -1.77 -0.90; O 0.82 -1.34 2.05; O 0.68 2.31 -0.94; O 0.26 1.65 2.03; O -2.24 -0.75 -1.27; O -1.98 0.17 1.86; O 2.74 0.63 0.95; Mg -2.93 0.49 0.11; O 1.04 0.31 -2.78; Mg 2.45 -1.54 0.82; Al 0.68 0.13 2.98; Al 2.22 -0.77 -2.11; Al -1.52 1.86 2.20; O -2.60 1.80 -1.50; Al -0.18 -2.74 2.29; Al 0.74 -3.47 -0.51; Al -2.12 -2.40 -1.85; O -0.54 -3.65 0.80; O -0.54 -3.30 -1.83; O -1.40 0.57 -3.51; Mg 1.97 2.08 -2.53; O -2.75 2.49 1.08; O 3.45 0.51 -1.68"}}, "cell 4": {"energy_above_the_free_gas_eV": {"r²SCAN+rVV10": -0.52, "rev-vdW-DF2": -0.29, "PBE0-D3(BJ)": -0.44, "r²SCAN": -0.26}, "r²SCAN+rVV10": {"zero-point_energy_above_the_free_gas's_eV": 0.13, "gas's_wavenumbers_per_cm": [180, 290, 500, 610, 800, 940, 1600, 2890, 3640], "gas's_bonds_Å": [0.975, 1.007], "nearest_contacts_Å": "H···O 1.49, O···Al 1.93, H···O 2.10, H···O 2.34, H···Al 2.38, H···O 2.49", "gas's_Bader_charge": -0.07, "from_its_centre_to_the_untouched_film's_nearest_atom_Å": 1.96, "film's_largest_move_Å": "O 0.40", "film's_strain_energy_eV": 1.0, "film's_bonds_changed": "none", "gas's_atoms_from_its_centre_Å": "O -0.05 -0.03 0.02; H 0.87 -0.43 -0.04; H -0.02 0.89 -0.30", "film's_atoms_within_4_Å_of_that_centre": "Al -1.51 -0.29 1.26; O -1.73 1.39 0.82; O 1.94 -1.14 -0.80; O -0.33 -0.84 2.49; Al 0.67 -2.13 -1.71; O -1.00 -2.34 -1.29; O 1.68 1.73 -1.67; O -2.68 -1.26 0.24; Al 2.20 0.07 -2.37; O -1.43 2.68 -1.31; O 0.94 -1.03 -3.05; Al -2.84 1.69 -0.63; O 2.23 -0.83 2.39; O 2.53 1.96 1.14; Mg -2.56 -1.18 -1.99; Al -1.93 -3.01 0.11; Al -1.47 2.73 1.85; Al 0.99 -0.18 3.53; Al 2.62 2.67 -0.47; O -2.78 -0.20 2.61; O 0.08 3.45 1.70; Mg 3.48 0.36 1.63; Al 1.56 2.80 2.34; O -3.41 0.62 -1.98; Al 3.54 -1.82 -0.42"}}, "cell 5": {"energy_above_the_free_gas_eV": {"r²SCAN+rVV10": -1.29, "rev-vdW-DF2": -1.18, "PBE0-D3(BJ)": -1.19, "r²SCAN": -1.03}, "r²SCAN+rVV10": {"zero-point_energy_above_the_free_gas's_eV": 0.11, "gas's_wavenumbers_per_cm": [160, 290, 320, 670, 780, 1120, 1520, 2580, 3620], "gas's_bonds_Å": [0.977, 1.031], "nearest_contacts_Å": "H···O 1.50, O···Mg 2.08, H···O 2.29, H···Al 2.47, H···O 2.55, H···O 2.67", "gas's_Bader_charge": -0.06, "from_its_centre_to_the_untouched_film's_nearest_atom_Å": 2.02, "film's_largest_move_Å": "O 0.43", "film's_strain_energy_eV": 0.6, "film's_bonds_changed": {"broken": {"Mg–O": 1}, "made": {"Al–O": 1}}, "gas's_atoms_from_its_centre_Å": "O 0.02 0.05 -0.04; H 0.15 0.11 0.92; H -0.48 -0.83 -0.25", "film's_atoms_within_4_Å_of_that_centre": "Mg 1.70 -0.72 -1.00; O -0.86 -2.18 -0.80; O 0.77 2.55 0.52; Al -1.02 2.52 0.37; O 1.92 -2.25 0.25; O 2.87 0.84 -0.81; O -3.00 -0.71 0.63; O 0.98 1.19 2.77; O -1.70 1.92 1.87; O -1.46 -0.06 -2.88; O -2.22 2.17 -0.94; O 1.46 -0.32 -2.99; Al -2.59 -2.10 -0.33; Al 2.35 2.44 -0.39; Al -2.82 0.50 1.90; O -1.64 -0.43 3.06; O 1.18 -1.54 2.92; Al -1.94 1.60 -2.63; Al 1.41 -2.93 1.77; Al 2.12 -0.05 3.11; Al -0.07 -0.72 -3.70; Al 1.76 2.63 2.16; Al -0.46 -3.33 -2.04; Mg 1.28 1.84 -3.27"}}}, "notes_on_the_results": {"doubts": ["The gas broke up or bonded to the film in 410 of the learned potential's 936 relaxations to a site. Those runs are left out. Many starts force it into tight places, so that share isn't a likelihood. Such a reaction could hold it more tightly, or carry it through in another form."]}, "run_times": ["r²SCAN+rVV10 relaxation and vibrations of the free gas, in VASP (3 atoms): 507 s on 16 vCPUs (Intel Xeon).", "single points in r²SCAN+rVV10, then rev-vdW-DF2, then r²SCAN, then PBE0-D3(BJ), in VASP, 13 runs (3 to 108 atoms): 158 to 1,311 s each on 16 vCPUs (AMD EPYC, Intel Xeon).", "r²SCAN+rVV10 relaxation of the film alone, in VASP, 12 runs (105 atoms): 123 to 580 s each on 16 vCPUs (AMD EPYC, Intel Xeon).", "the search for sites and paths with the learned potential PET-MAD-S 1.6, 5 runs (108 atoms): 2,881 to 8,868 s each on 16 vCPUs (AMD EPYC, Intel Xeon).", "r²SCAN+rVV10 relaxation of the gas at a site, in VASP, 13 runs (108 atoms): 109 to 236 s each on 16 vCPUs (AMD EPYC, Intel Xeon).", "r²SCAN+rVV10 search for the saddle at a top, in VASP, 14 runs (108 atoms): 318 to 1,672 s each on 16 vCPUs (AMD EPYC, Intel Xeon).", "single points in r²SCAN+rVV10, in VASP, 7 runs (105 atoms): 155 to 265 s each on 16 vCPUs (AMD EPYC, Intel Xeon).", "r²SCAN+rVV10 vibrations of the gas in the held film, in VASP, 7 runs (108 atoms): 674 to 1,230 s each on 16 vCPUs (AMD EPYC, Intel Xeon).", "r²SCAN+rVV10 relaxations from both sides of the highest top, in VASP, 2 runs (108 atoms): 617 to 1,170 s each on 16 vCPUs (AMD EPYC)."]}